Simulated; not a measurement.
{"material": "Ir(001) on TiN(110) (rock salt structure)", "family": "metal films on conducting carbides and nitrides", "design": {"metal": "Ir(001)", "substrate": "TiN(110)"}, "interface": "Ir(001) on TiN(110) (rock salt structure)", "metal_structure": "fcc", "model": "A clean film on a clean face, at 0 K. It is strained to a common cell with at least six of its atoms to a layer, and never to a smaller one or a multiple of that, even where the two lattices match, so it usually meets the face at many different sites. The work of adhesion is the work to part them, or twice the metal's surface energy if that is less. The contact angle follows from it by the Young–Dupré equation.", "method": "r²SCAN+rVV10 with PAW at 450 eV, in the DFT code. The learned potential PET-MAD searched for the face's reconstruction and the film's placing, and DFT relaxed the lowest that it found, with the ceramic's lower half held and the film's outer layers rigid. There is no dipole correction. Each material's crystal and surface energy, and an insulator's band edges, were calculated once beforehand, and aren't among this design's timed runs.", "check_against_measurements": {"summary": "The work of adhesion was compared with published wetting, mostly read at second hand (Samsonov 1980, Xiao 1996, Nicholas 1998, Frage 2002, and others). Nearly all is of liquid drops, whose works were divided by 0.78, the median ratio of the liquids' measured tensions to the calculated surface energies. Only six pairs on these crystals were scored, too few for a verdict. Changes between Ag, Cu, Co and Ni on TiN were 0.89 J/m² off, against 1.68 for predicting none. The one change of substrate was 2.7 J/m² off, against a single doubtful angle for Co on ZrN, so the least change is supported only for a change of metal. On TiN and TiC, Ag, Cu, Co and Sn came out 0.5 to 1.2 J/m² too high. Pairs that reacted in the laboratory or were disputed were left out, though some are allowed here, such as Co on TiC. The angle was not scored, and the height is unchecked. Those six are all on the rock salt structure. Two that were found later, Cu on Mo₂C and Ag on Ti₂SnC, were missed by 0.1 and 0.2 J/m². The second was calculated to wet fully, so its value is just twice silver's surface energy. The other structures are unchecked, as are films of Sb, Bi and compounds.", "properties": {"work of adhesion": {"bar": "missed, with an error in a change of 1.30 J/m² where at most 0.45 was allowed, on 4 independent changes where 8 were needed", "least_change_taken_as_resolved": "1.5 J/m²"}}}, "work_of_adhesion_J_per_m2": 4.24, "work_to_part_J_per_m2": 4.24, "work_to_part_before_sides_relax_J_per_m2": 5.16, "work_to_part_by_PET_MAD_J_per_m2": 3.53, "given_back_as_sides_relax_J_per_m2": {"film": 0.6, "ceramic": 0.32}, "contact_angle_degrees": 79, "metal_surface_energy_J_per_m2": 3.55, "ceramic_surface_energy_mean_of_both_faces_J_per_m2": 3.23, "first_layer_above_highest_ceramic_atom_angstrom": 2.0, "first_layer_to_nearest_ceramic_atom": {"Ir–Ti": {"least_angstrom": 2.37, "mean_angstrom": 2.57, "film_atoms": 10, "film_atoms_near_the_least": 9, "near_means_within_angstrom": 0.35}, "Ir–N": {"least_angstrom": 2.07, "mean_angstrom": 2.56, "film_atoms": 10, "film_atoms_near_the_least": 5, "near_means_within_angstrom": 0.35}}, "in_the_top_angstrom_of_a_cell_of_the_bare_face": "1 N and 1 Ti", "area_angstrom2": 75.7, "film_principal_strains": [0.0454, -0.0144], "angle_as_laid_between_film_shortest_in_plane_bond_and_face_shortest_repeat_degrees": 27.9, "k_mesh": [4, 2, 1], "structure_relaxed_by_PET_MAD": {"cell_angstrom": [[5.975, 0.0, 0.0], [0.0, 12.675, 0.0], [0.0, 0.0, 26.217]], "elements": ["Ti", "Ti", "Ti", "Ti", "Ti", "Ti", "N", "N", "N", "N", "N", "N", "Ti", "Ti", "Ti", "Ti", "Ti", "Ti", "N", "N", "N", "N", "N", "N", "Ti", "Ti", "Ti", "Ti", "Ti", "Ti", "N", "N", "N", "N", "N", "N", "Ti", "Ti", "Ti", "Ti", "Ti", "Ti", "N", "N", "N", "N", "N", "N", "Ti", "Ti", "Ti", "Ti", "Ti", "Ti", "N", "N", "N", "N", "N", "N", "Ti", "Ti", "Ti", "Ti", "Ti", "Ti", "N", "N", "N", "N", "N", "N", "Ir", "Ir", "Ir", "Ir", "Ir", "Ir", "Ir", "Ir", "Ir", "Ir", "Ir", "Ir", "Ir", "Ir", "Ir", "Ir", "Ir", "Ir", "Ir", "Ir", "Ir", "Ir", "Ir", "Ir", "Ir", "Ir", "Ir", "Ir", "Ir", "Ir", "Ir", "Ir", "Ir", "Ir", "Ir", "Ir", "Ir", "Ir", "Ir", "Ir"], "positions_angstrom": [[1.494, 2.112, 5.639], [1.494, 6.337, 5.639], [1.494, 10.562, 5.639], [4.481, 2.112, 5.639], [4.481, 6.337, 5.639], [4.481, 10.562, 5.639], [1.494, 0.001, 5.5], [1.494, 4.226, 5.5], [1.494, 8.451, 5.5], [4.481, 0.001, 5.5], [4.481, 4.226, 5.5], [4.481, 8.451, 5.5], [5.974, -0.0, 6.86], [5.974, 4.225, 6.86], [5.974, 8.45, 6.86], [2.987, -0.0, 6.86], [2.987, 4.225, 6.86], [2.987, 8.45, 6.86], [5.975, 2.112, 6.949], [5.975, 6.338, 6.949], [5.975, 10.563, 6.949], [2.988, 2.112, 6.949], [2.988, 6.338, 6.949], [2.988, 10.563, 6.949], [1.494, 2.113, 8.447], [1.494, 6.338, 8.447], [1.494, 10.563, 8.447], [4.481, 2.113, 8.447], [4.481, 6.338, 8.447], [4.481, 10.563, 8.447], [1.494, 0.0, 8.447], [1.494, 4.225, 8.447], [1.494, 8.45, 8.447], [4.481, 0.0, 8.447], [4.481, 4.225, 8.447], [4.481, 8.45, 8.447], [-0.03, 0.014, 9.938], [-0.001, 4.226, 9.955], [0.017, 8.435, 9.935], [2.965, 0.02, 9.935], [2.983, 4.228, 9.954], [3.011, 8.44, 9.938], [-0.034, 2.118, 9.966], [0.024, 6.331, 9.959], [0.016, 10.562, 9.938], [2.964, 2.122, 9.959], [3.021, 6.333, 9.966], [2.972, 10.565, 9.939], [1.464, 2.116, 11.488], [1.518, 6.338, 11.488], [1.492, 10.564, 11.498], [4.38, 2.122, 11.532], [4.576, 6.33, 11.532], [4.479, 10.564, 11.401], [1.433, -0.006, 11.469], [1.491, 4.225, 11.478], [1.55, 8.456, 11.469], [4.432, 0.005, 11.456], [4.479, 4.225, 11.497], [4.527, 8.444, 11.457], [-0.074, 12.662, 12.915], [-0.018, 4.11, 12.978], [0.059, 8.487, 12.868], [2.922, 12.641, 12.865], [2.997, 4.34, 12.973], [3.056, 8.465, 12.914], [5.896, 2.049, 12.879], [6.095, 6.289, 12.92], [5.948, 10.541, 12.803], [2.864, 2.164, 12.919], [3.063, 6.402, 12.878], [3.016, 10.588, 12.802], [8.166, 2.894, 14.872], [5.713, 1.744, 14.929], [9.301, 0.402, 15.185], [6.763, 5.568, 14.872], [10.454, 4.228, 15.125], [8.033, 9.241, 15.118], [5.634, 8.057, 15.187], [9.219, 6.711, 14.926], [6.9, 11.894, 15.115], [10.45, 10.559, 14.306], [9.888, 2.356, 16.905], [7.46, 1.076, 16.923], [5.109, -0.175, 16.943], [8.593, 4.882, 16.88], [6.337, 3.577, 16.875], [9.82, 8.637, 16.942], [7.469, 7.383, 16.924], [5.039, 6.106, 16.902], [8.753, 11.13, 16.852], [6.175, 10.007, 16.853], [8.062, 2.964, 18.8], [5.672, 1.697, 18.8], [9.257, 0.429, 18.8], [6.867, 5.499, 18.8], [10.452, 4.232, 18.8], [8.062, 9.302, 18.8], [5.672, 8.034, 18.8], [9.257, 6.767, 18.8], [6.867, 11.837, 18.8], [10.452, 10.57, 18.8], [9.854, 2.33, 20.717], [7.464, 1.063, 20.717], [5.074, -0.205, 20.717], [8.659, 4.866, 20.717], [6.269, 3.598, 20.717], [9.854, 8.668, 20.717], [7.464, 7.401, 20.717], [5.074, 6.133, 20.717], [8.659, 11.203, 20.717], [6.269, 9.936, 20.717]]}, "structure_relaxed_by_DFT": {"cell_angstrom": [[5.975, 0.0, 0.0], [0.0, 12.675, 0.0], [0.0, 0.0, 26.217]], "elements": ["Ti", "Ti", "Ti", "Ti", "Ti", "Ti", "N", "N", "N", "N", "N", "N", "Ti", "Ti", "Ti", "Ti", "Ti", "Ti", "N", "N", "N", "N", "N", "N", "Ti", "Ti", "Ti", "Ti", "Ti", "Ti", "N", "N", "N", "N", "N", "N", "Ti", "Ti", "Ti", "Ti", "Ti", "Ti", "N", "N", "N", "N", "N", "N", "Ti", "Ti", "Ti", "Ti", "Ti", "Ti", "N", "N", "N", "N", "N", "N", "Ti", "Ti", "Ti", "Ti", "Ti", "Ti", "N", "N", "N", "N", "N", "N", "Ir", "Ir", "Ir", "Ir", "Ir", "Ir", "Ir", "Ir", "Ir", "Ir", "Ir", "Ir", "Ir", "Ir", "Ir", "Ir", "Ir", "Ir", "Ir", "Ir", "Ir", "Ir", "Ir", "Ir", "Ir", "Ir", "Ir", "Ir", "Ir", "Ir", "Ir", "Ir", "Ir", "Ir", "Ir", "Ir", "Ir", "Ir", "Ir", "Ir"], "positions_angstrom": [[1.494, 2.112, 5.639], [1.494, 6.337, 5.639], [1.494, 10.562, 5.639], [4.481, 2.112, 5.639], [4.481, 6.337, 5.639], [4.481, 10.562, 5.639], [1.494, 0.001, 5.5], [1.494, 4.226, 5.5], [1.494, 8.451, 5.5], [4.481, 0.001, 5.5], [4.481, 4.226, 5.5], [4.481, 8.451, 5.5], [5.974, -0.0, 6.86], [5.974, 4.225, 6.86], [5.974, 8.45, 6.86], [2.987, -0.0, 6.86], [2.987, 4.225, 6.86], [2.987, 8.45, 6.86], [5.975, 2.112, 6.949], [5.975, 6.338, 6.949], [5.975, 10.563, 6.949], [2.988, 2.112, 6.949], [2.988, 6.338, 6.949], [2.988, 10.563, 6.949], [1.494, 2.113, 8.447], [1.494, 6.338, 8.447], [1.494, 10.563, 8.447], [4.481, 2.113, 8.447], [4.481, 6.338, 8.447], [4.481, 10.563, 8.447], [1.494, 0.0, 8.447], [1.494, 4.225, 8.447], [1.494, 8.45, 8.447], [4.481, 0.0, 8.447], [4.481, 4.225, 8.447], [4.481, 8.45, 8.447], [-0.023, 0.012, 9.95], [0.0, 4.221, 9.965], [0.023, 8.438, 9.95], [2.965, 0.013, 9.95], [2.988, 4.23, 9.964], [3.011, 8.439, 9.95], [-0.031, 2.114, 9.958], [0.027, 6.326, 9.952], [0.013, 10.565, 9.932], [2.961, 2.124, 9.952], [3.019, 6.337, 9.958], [2.975, 10.561, 9.932], [1.466, 2.096, 11.496], [1.522, 6.354, 11.496], [1.494, 10.563, 11.463], [4.376, 2.116, 11.512], [4.586, 6.334, 11.512], [4.482, 10.563, 11.424], [1.434, -0.007, 11.456], [1.494, 4.225, 11.466], [1.554, 8.458, 11.457], [4.437, -0.004, 11.445], [4.482, 4.225, 11.479], [4.526, 8.454, 11.445], [-0.065, 12.647, 12.903], [-0.006, 4.099, 12.943], [0.057, 8.504, 12.86], [2.93, 12.622, 12.86], [2.994, 4.351, 12.942], [3.053, 8.479, 12.903], [5.896, 2.046, 12.866], [6.082, 6.293, 12.886], [5.941, 10.54, 12.813], [2.881, 2.158, 12.886], [3.067, 6.405, 12.866], [3.022, 10.586, 12.813], [8.152, 2.922, 14.844], [5.704, 1.752, 14.904], [9.295, 0.415, 15.15], [6.784, 5.531, 14.845], [10.456, 4.226, 15.092], [8.032, 9.221, 15.077], [5.642, 8.037, 15.15], [9.232, 6.7, 14.904], [6.904, 11.906, 15.077], [10.456, 10.564, 14.395], [9.882, 2.355, 16.864], [7.458, 1.086, 16.878], [5.106, -0.172, 16.9], [8.614, 4.866, 16.838], [6.322, 3.586, 16.837], [9.831, 8.624, 16.9], [7.478, 7.366, 16.878], [5.054, 6.097, 16.864], [8.769, 11.121, 16.796], [6.168, 10.007, 16.797], [8.066, 2.958, 18.748], [5.676, 1.691, 18.748], [9.261, 0.423, 18.748], [6.871, 5.494, 18.748], [10.456, 4.226, 18.748], [8.066, 9.296, 18.748], [5.676, 8.029, 18.748], [9.261, 6.761, 18.748], [6.871, 11.831, 18.748], [10.456, 10.564, 18.748], [9.858, 2.325, 20.665], [7.468, 1.057, 20.665], [5.078, -0.21, 20.665], [8.663, 4.86, 20.665], [6.273, 3.592, 20.665], [9.858, 8.662, 20.665], [7.468, 7.395, 20.665], [5.078, 6.127, 20.665], [8.663, 11.198, 20.665], [6.273, 9.93, 20.665]]}, "run_times": ["search of a film's placings with PET-MAD (112 atoms): 141 s on 16 vCPUs (AMD EPYC).", "r²SCAN+rVV10 relaxation of a slab, 5 runs (40 to 112 atoms): 25 to 304 s each on 16 vCPUs (AMD EPYC)."]}